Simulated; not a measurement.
{"formula": "CaMoO4", "space_group": "I4_1/a", "property": "the optical frequencies, with the atoms that move in each", "method": {"name": "lattice dynamics at Γ, starting from the crystal as relaxed in PBE+U (U = 4.38 eV on Mo)", "program": "our DFT code", "run_in": "PBE+U", "as_run": ["Our DFT code calculated the vibrations at Γ by perturbation theory in PBE+U, for the relaxed crystal."], "in_general": "The harmonic frequencies at the zone centre of the primitive cell are calculated in the ground state's own method and magnetic order, for a metal or an insulator. They leave out the longitudinal shift, anharmonicity and the rest of the zone, so they can't show that a crystal is stable. Against 15 or more crystals' measurements, r²SCAN's and HSE06's highest frequency was typically 2 or 3% off, more if soft. Our DFT code gives the force constants, or VASP the forces on displaced atoms, from which our own scripts take them. The scripts impose the crystal's symmetry and the acoustic sum rule, and find the modes."}, "notes": ["Our DFT code calculated the vibrations at Γ by perturbation theory in PBE+U, for the relaxed crystal."], "values": {"lowest_optical_vibration_at_Γ_in_cm⁻¹": 111, "highest_vibration_at_Γ_without_the_longitudinal_shift_in_cm⁻¹": 863}, "structure": {"origin_choice": 2, "cell": {"a": 5.287, "c": 11.566}, "sites": [["Ca", "4a", 0, 0.25, 0.125], ["Mo", "4b", 0, 0.25, 0.625], ["O", "16f", 0.147, 0.0069, 0.7088]], "relaxed_in": "PBE+U (U = 4.38 eV on Mo)", "starting_structure": "a measured one from the Crystallography Open Database"}, "notes_on_the_results": {"notes": ["Optical vibrations at Γ in cm⁻¹, each with the element that has the largest share of its kinetic energy: 111 (73% Mo), 136 (×2, 61% Mo), 146 (×2, 97% O), 167 (74% Ca), 170 (×2, 89% Ca), 177 (×2, 79% Ca), 188 (94% Ca), 194 (100% O), 240 (84% O), 246 (×2, 92% O), 256 (100% O), 296 (×2, 84% O), 306 (100% O), 308 (98% O), 379 (95% O), 384 (×2, 93% O), 403 (100% O), 406 (97% O), 754 (82% O), 772 (×2, 79% O), 773 (×2, 77% O), 823 (78% O), 863 (100% O), 863 (100% O). In a polar crystal these are the transverse frequencies.", "Each element's frequency in cm⁻¹, if one of its atoms moved in every primitive cell, all in step, with the other atoms held, as a root mean square over sites and directions: Ca 172, Mo 383 and O 489. The root mean square of all the frequencies at Γ, with the three acoustic ones as zero, is 435 cm⁻¹."]}, "run_times": {"this_calculation": ["Our DFT code, PBE+U DFPT Γ-point phonons with their ground state (12 atoms, 75 k-points): 19 s on 16 vCPUs (Intel Xeon)."]}}